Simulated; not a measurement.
{"formula": "CaGaO2Br", "space_group": "C2/m", "property": "Bader charges", "method": {"name": "r²SCAN, with Bader's analysis of the density", "program": "our DFT code", "known_error": "In our tests on over 100 crystals, our DFT code's and VASP's mean charges of an element differed by 0.01 e in the median, and by about 0.3 e at most, in perchlorates, where our DFT code's match a calculation with all the electrons."}, "notes": ["A Bader charge is not an oxidation state: in a salt it's usually smaller, and in an alloy it also counts how the atoms share the space.", "Our own script averages the atoms' charges, and gives any maximum of the density on a bond between two like atoms of a non-metal or metalloid to those atoms.", "The remaining notes are on the crystal's structure and ground state.", "The gap in r²SCAN is typically 20 to 30% too narrow, by our tests."], "values": {"mean_charges_e": {"Ca": 1.59, "Ga": 1.94, "O": -1.37, "Br": -0.8}, "mean_basin_volumes_Å3": {"Ca": 12.9, "Ga": 8.2, "O": 14.2, "Br": 35.6}}, "structure": {"cell": {"a": 10.032, "b": 3.829, "c": 9.096, "beta": 102.7}, "sites": [["Ca", "4i", 0.1045, 0, 0.2777], ["Ga", "4i", 0.362, 0, 0.0012], ["O", "4i", 0.1867, 0, 0.05], ["O", "4i", 0.476, 0, 0.8497], ["Br", "4i", 0.1625, 0, 0.6274]], "relaxed_in": "r²SCAN", "starting_structure": "a calculated one from the Open Quantum Materials Database"}, "ground_state": {"method": "r²SCAN", "program": "our DFT code", "energy_above_hull_meV_per_atom": 0, "magnetic_order": "none"}, "run_times": {"this_property": ["Our DFT code, r²SCAN single point with Bader charges (10 atoms, 240 k-points): 27 s on 4 vCPUs (Intel Xeon)."]}}